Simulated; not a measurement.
{"formula": "SrPtAgGa2", "space_group": "P4/nmm", "property": "orbital make-up of the electronic states", "method": {"name": "r²SCAN, with Löwdin's projections of the states", "program": "our DFT code", "known_error": "In our tests on 61 crystals, our DFT code and VASP agreed within 0.05 eV on a centre and 1 point on a share nine times in ten, but another choice of orbitals often changes a share by 10 to 60% of itself, and typically moves a centre by 0.1 eV, or by 0.3 for an early metal's d and 0.7 for a metal's p."}, "notes": ["Our DFT code projects the states on free atoms' orbitals, made orthogonal by Löwdin's method, and our own script averages over energy, so counts and shares are approximate.", "A shell's centre is the mean energy of the middle 80% of its filled states, over all its element's atoms, and its marks are the means around their 10% and 90% points. Its count includes its share of the bonds, so a formally empty shell has one too.", "Energies are from the Fermi level, and states are counted down to −12 eV, or −17 for Ga 4s and Ga 4p. A shell may have gaps between its marks, so its centre is a mean and needn't be a level. Weight in a distant band can pull a mark far out, and the centre too.", "Densities of states are of both spins, and are converged to about 5%, except beside narrow peaks and in dips. Those at the Fermi level are averaged over about 0.1 eV, so beside a steep edge they take in its tail.", "The rest of the states lies in shells that aren't named, such as most elements' outer s, or in no orbital, as between the atoms. Most metals' empty p shells aren't projected on, so their neighbours' counts and shares take in part of that weight.", "The empty d shell of Sr is projected on for the shares, and not for the counts.", "The d shell of Sr is wide enough to take in part of the neighbours' states, so its weight at the Fermi level can be too high.", "These states are calculated without spin–orbit coupling, which would split Pt 5d."], "structure": {"origin_choice": 2, "cell": {"a": 4.467, "c": 10.399}, "sites": [["Sr", "2c", 0.25, 0.25, 0.257], ["Pt", "2c", 0.25, 0.25, 0.6208], ["Ag", "2a", 0.75, 0.25, 0], ["Ga", "2b", 0.75, 0.25, 0.5], ["Ga", "2c", 0.25, 0.25, 0.8604]], "relaxed_in": "r²SCAN", "starting_structure": "a calculated one from the Open Quantum Materials Database"}, "values": {"filled_shells": {"Pt 5d": {"electrons_per_atom": 9.1, "centre_eV": -3.51, "lower_mark_eV": -5.0, "upper_mark_eV": -2.2}, "Ag 4d": {"electrons_per_atom": 9.8, "centre_eV": -5.15, "lower_mark_eV": -6.0, "upper_mark_eV": -4.3}, "Ga 4s": {"electrons_per_atom": 1.4, "centre_eV": -6.41, "lower_mark_eV": -8.6, "upper_mark_eV": -1.5}, "Ga 4p": {"electrons_per_atom": 2.4, "centre_eV": -2.79, "lower_mark_eV": -6.2, "upper_mark_eV": -0.3}}, "states_at_the_fermi_level_per_eV_per_atom": 0.48, "mean_states_per_eV_per_atom_in_ranges_from_the_fermi_level": {"−1.5 to 0 eV": 0.42, "−0.3 to 0 eV": 0.5, "0 to 0.3 eV": 0.51, "0 to 1.5 eV": 0.4}, "shares_at_the_fermi_level_percent": {"Ga 4p": 51, "Sr 4d": 23, "Pt 5d": 10, "Ga 4s": 4, "Ag 4d": 3, "the rest": 8}, "states_at_the_fermi_level_per_eV_per_atom_of_its_element": {"Sr 4d": 0.55, "Pt 5d": 0.25, "Ag 4d": 0.071, "Ga 4s": 0.053, "Ga 4p": 0.62}}, "ground_state": {"method": "r²SCAN", "program": "our DFT code", "energy_above_hull_meV_per_atom": 10, "magnetic_order": "none"}, "notes_on_the_results": {"notes": ["Within 1.5 eV of the Fermi level the density of states, per eV and atom and averaged over about 0.1 eV, is highest (0.55) at +0.30 eV. Within 1.5 eV of the Fermi level it is lowest (0.30) at +1.35 eV."]}, "run_times": {"this_property": ["Our DFT code, r²SCAN single point with density of states, 2 runs (10 atoms, 256 k-points, 1,575-point k-mesh for the density of states): 18 to 20 s each on 16 vCPUs (AMD EPYC).", "Of these, the runs added for the analysis of the shells (methods run: r²SCAN) used 4.8 vCPU-minutes.", "Of these, the runs added for the analysis of the Fermi level (methods run: r²SCAN) used 5.3 vCPU-minutes.", "A calculation may also rest on runs that weren't added for it."]}}